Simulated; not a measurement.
{"formula": "Y3Mg3PdPt2", "space_group": "P-62m", "property": "relaxed structure and formation energy", "method": {"name": "r²SCAN", "program": "dft", "known_error": "On alloys and other crystals with few anions or none in our tests, it missed measured formation enthalpies by 0.05 eV per atom and volumes by 1.5% on average. Its competing phases and elements may have used any of our builds. Put on one zero, their energies agreed within 0.13 meV per atom in nine of ten, but about one magnetic run in fifty ended in another state."}, "notes": ["A learned potential took the relaxation's first steps, and DFT finished it. No distortion of lower symmetry was looked for, except any that an order of spins or orbitals brings, so the crystal may be unstable against one.", "The values with spin–orbit coupling rest on a further run, with no atom moved. All the others leave it out.", "The hull is built from a list of measured and predicted phases of these elements, in the same method. Most of those were relaxed by a learned potential and then loosely by DFT, which in a few left the potential's cell as it was.", "In our tests the cohesive energies of 22 transition metals missed by 0.4 eV per atom on average, and a compound carries its elements' errors in proportion.", "The states at the Fermi level are averaged over about 0.1 eV.", "The formation energy is relative to hcp Y (ferromagnetic in r²SCAN, unlike the real metal; the moments lower that metal by about 40 meV per Y atom), hcp Mg, fcc Pd (ferromagnetic in r²SCAN, unlike the real metal; the moments lower that metal by about 10 meV per Pd atom) and fcc Pt.", "Our list of phases has no other structure of this formula, so none was compared."], "structure": {"cell": {"a": 7.43, "c": 4.013}, "sites": [["Y", "3f", 0.415, 0, 0], ["Mg", "3g", 0.7548, 0, 0.5], ["Pd", "1a", 0, 0, 0], ["Pt", "2d", "1/3", "2/3", 0.5]], "relaxed_in": "r²SCAN", "before_relaxation": {"source": "a calculated one from the Open Quantum Materials Database", "space_group": "P-62m", "cell": {"a": 7.438, "c": 4.053}, "sites": [["Y", "3f", 0.4136, 0, 0], ["Mg", "3g", 0.7529, 0, 0.5], ["Pd", "1a", 0, 0, 0], ["Pt", "2d", "1/3", "2/3", 0.5]]}}, "values": {"formation_energy_eV_per_atom": -0.905, "energy_above_hull_meV_per_atom": 2, "cohesive_energy_eV_per_atom": 4.57, "band_gap_eV": 0.0, "states_at_fermi_level_per_eV_per_atom": 0.87, "unenhanced_sommerfeld_coefficient_mJ_per_K2_per_mol_of_atoms": 2.04, "density_g_per_cm3": 7.24, "volume_Å3_per_atom": 21.32, "magnetic_order": "none", "formation_energy_with_spin_orbit_eV_per_atom": -0.897, "band_gap_with_spin_orbit_eV": 0.0, "states_at_fermi_level_with_spin_orbit_per_eV_per_atom": 0.79, "dimensions_of_bonding": 3, "is_polar": false, "nearest_neighbours_Å": {"Mg–Pd": 2.71, "Mg–Pt": 2.86, "Y–Pt": 3.0}, "neighbours": {"Y": "4 Pt at 3.00 Å, 1 Pd at 3.08 Å and 6 Mg (2 at 3.23 and 4 at 3.35 Å)", "Mg": "2 Pd at 2.71 Å, 2 Pt at 2.86 Å, 2 Mg at 3.16 Å and 6 Y (2 at 3.23 and 4 at 3.35 Å)", "Pd": "6 Mg at 2.71 Å and 3 Y at 3.08 Å", "Pt": "3 Mg at 2.86 Å and 6 Y at 3.00 Å"}, "shortest_distances_of_other_pairs_Å": {"Y–Y": 3.87}, "lowest_mixture_of_other_formulas": [{"formula": "YMgPt", "space_group": "Pnma", "share_of_atoms": 0.667, "formation_energy_eV_per_atom": -1.016, "structure_is_from": "our own calculations"}, {"formula": "YMgPd", "space_group": "P-62m", "share_of_atoms": 0.333, "formation_energy_eV_per_atom": -0.688, "structure_is_from": "the Materials Project"}], "energy_above_that_mixture_meV_per_atom": 2}, "notes_on_the_results": {"notes": ["The relaxed crystal is itself among the listed phases, one from OQMD.", "No lower state came from starting with parallel or opposed spins."]}, "run_times": {"relaxation_and_ground_state": ["The learned potential PET-MAD, first guess at the structure, which DFT may not use (9 atoms): 18 s on 4 vCPUs (AMD EPYC).", "r²SCAN single point, 14 runs: from 10 s (9 atoms, 225 k-points, light settings) to 40 s (18 atoms, 5×5×5 k-mesh, spin-polarised, light settings) on 4 vCPUs (AMD EPYC), summing to 4.6 min.", "r²SCAN single point, 6 runs (spin-polarised, light settings): from 11 s (18 atoms, 5×5×5 k-mesh) to 26 s (18 atoms, 162 k-points) on 16 vCPUs (AMD EPYC), summing to 2.0 min.", "r²SCAN relaxation (9 atoms, 225 k-points, 6 steps): 20 s on 4 vCPUs (AMD EPYC).", "r²SCAN single point with band energies (9 atoms, 270 k-points, bands at 120 k-points): 10 s on 16 vCPUs (AMD EPYC).", "r²SCAN single point with density of states (9 atoms, 112 k-points, 896-point k-mesh for the density of states): 21 s on 4 vCPUs (AMD EPYC).", "r²SCAN+SOC single point with density of states (9 atoms, 112 k-points, 896-point k-mesh for the density of states): 18 s on 16 vCPUs (AMD EPYC).", "Together these used 62 vCPU-minutes."]}}